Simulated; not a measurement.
{"formula": "CaAuIn4", "space_group": "Cmcm", "property": "orbital make-up of the electronic states", "method": {"name": "r²SCAN, with Löwdin's projections of the states", "program": "our DFT code", "known_error": "In our tests on 61 crystals, our DFT code and VASP agreed within 0.05 eV on a centre and 1 point on a share nine times in ten, but another choice of orbitals often changes a share by 10 to 60% of itself, and typically moves a centre by 0.1 eV, or by 0.3 for an early metal's d and 0.7 for a metal's p."}, "notes": ["Our DFT code projects the states on free atoms' orbitals, made orthogonal by Löwdin's method, and our own script averages over energy, so counts and shares are approximate.", "A shell's centre is the mean energy of the middle 80% of its filled states, over all its element's atoms, and its marks are the means around their 10% and 90% points. Its count includes its share of the bonds, so a formally empty shell has one too.", "Energies are from the Fermi level, and states are counted down to −12 eV, or −17 for In 5s and In 5p. A shell may have gaps between its marks, so its centre is a mean and needn't be a level. Weight in a distant band can pull a mark far out, and the centre too.", "Densities of states are of both spins, and are converged to about 5%, except beside narrow peaks and in dips. Those at the Fermi level are averaged over about 0.1 eV, so beside a steep edge they take in its tail.", "The rest of the states lies in shells that aren't named, such as most elements' outer s, or in no orbital, as between the atoms. Most metals' empty p shells aren't projected on, so their neighbours' counts and shares take in part of that weight.", "The empty d shell of Ca is projected on for the shares, and not for the counts.", "The d shell of Ca is wide enough to take in part of the neighbours' states, so its weight at the Fermi level can be too high.", "These states are calculated without spin–orbit coupling, which would split Au 5d and In 5p."], "structure": {"cell": {"a": 4.548, "b": 16.798, "c": 7.71}, "sites": [["Ca", "4c", 0, 0.3705, 0.25], ["Au", "4c", 0, 0.7269, 0.25], ["In", "4a", 0, 0, 0], ["In", "4c", 0, 0.5599, 0.25], ["In", "8f", 0, 0.1784, 0.0491]], "relaxed_in": "r²SCAN", "starting_structure": "a calculated one from the Alexandria database"}, "values": {"filled_shells": {"Au 5d": {"electrons_per_atom": 9.6, "centre_eV": -5.48, "lower_mark_eV": -6.4, "upper_mark_eV": -4.3}, "In 5s": {"electrons_per_atom": 1.2, "centre_eV": -5.57, "lower_mark_eV": -8.9, "upper_mark_eV": -1.6}, "In 5p": {"electrons_per_atom": 2.2, "centre_eV": -3.31, "lower_mark_eV": -7.5, "upper_mark_eV": -0.7}}, "states_at_the_fermi_level_per_eV_per_atom": 0.25, "mean_states_per_eV_per_atom_in_ranges_from_the_fermi_level": {"−1.5 to 0 eV": 0.37, "−0.3 to 0 eV": 0.26, "0 to 0.3 eV": 0.28, "0 to 1.5 eV": 0.38}, "shares_at_the_fermi_level_percent": {"In 5p": 56, "In 5s": 19, "Ca 3d": 15, "Au 5d": 3, "the rest": 7}, "states_at_the_fermi_level_per_eV_per_atom_of_its_element": {"Ca 3d": 0.23, "Au 5d": 0.05, "In 5s": 0.072, "In 5p": 0.21}}, "ground_state": {"method": "r²SCAN", "program": "our DFT code", "energy_above_hull_meV_per_atom": 20, "magnetic_order": "none"}, "notes_on_the_results": {"notes": ["Within 1.5 eV of the Fermi level the density of states, per eV and atom and averaged over about 0.1 eV, is highest (0.51) at the upper end of that range. Within 1.5 eV of the Fermi level it is lowest (0.25) at +0.05 eV.", "The remaining notes are on the crystal's structure and ground state.", "The crystal's relaxation began in space group P2_1/m with 12 atoms in the primitive cell, and ended within 0.03 Å of the higher symmetry of space group Cmcm."]}, "run_times": {"this_property": ["Our DFT code, r²SCAN single point with density of states, 2 runs (12 atoms, 200 k-points, 1,080-point k-mesh for the density of states): 50 to 62 s each on 16 vCPUs (AMD EPYC).", "Of these, the runs added for the analysis of the shells (methods run: r²SCAN) used 13 vCPU-minutes.", "Of these, the runs added for the analysis of the Fermi level (methods run: r²SCAN) used 17 vCPU-minutes.", "A calculation may also rest on runs that weren't added for it."]}}